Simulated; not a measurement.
{"formula": "Sc4CoPdCu2", "space_group": "R-3m", "property": "relaxed structure and formation energy", "method": {"name": "r²SCAN", "program": "dft", "known_error": "On magnetic metals in our tests, it missed measured formation enthalpies by 0.08 eV per atom and volumes by 2% on average. Its competing phases and elements may have used any of our builds. Put on one zero, their energies agreed within 0.13 meV per atom in nine of ten, but about one magnetic run in fifty ended in another state."}, "notes": ["A learned potential took the relaxation's first steps, and DFT finished it. No distortion of lower symmetry was looked for, except any that an order of spins or orbitals brings, so the crystal may be unstable against one.", "The hull is built from a list of measured and predicted phases of these elements, in the same method. Most of those were relaxed by a learned potential and then loosely by DFT, which in a few left the potential's cell as it was.", "In our tests the cohesive energies of 22 transition metals missed by 0.4 eV per atom on average, and a compound carries its elements' errors in proportion.", "The states at the Fermi level are averaged over about 0.1 eV.", "A label such as Sc1 counts that element's sites, in the structure's order.", "Our list of phases has no other structure of this formula, so none was compared.", "r²SCAN puts the magnetic metals Cr, Fe and Co too low in energy beside many of their compounds, so one that has been made can seem unstable, most of all where that element is among its competing phases. In our tests, the formation energies of CoSb, Co₂P, Zr₂Co, HfCo₂, FeGe, FeSi and Cr₃Si lay about 0.1 to 0.2 eV per atom above measured ones, but those of Pt's alloys with Cr or Fe (CrPt₃, FePt, FePt₃ and Fe₃Pt) lay about as far below.", "r²SCAN can give a metal moments that are too large, or that the real one lacks, and can choose the wrong order."], "values": {"formation_energy_eV_per_atom": -0.427, "energy_above_hull_meV_per_atom": 27, "cohesive_energy_eV_per_atom": 4.52, "band_gap_eV": 0.0, "states_at_fermi_level_per_eV_per_atom": 0.63, "unenhanced_sommerfeld_coefficient_mJ_per_K2_per_mol_of_atoms": 1.49, "density_g_per_cm3": 5.8, "volume_Å3_per_atom": 16.89, "magnetic_order": "antiferromagnetic", "kind_of_order_is_decided_in_this_method": true, "net_moment_μB_per_formula_unit": 0.0, "dimensions_of_bonding": 3, "is_polar": false, "nearest_neighbours_Å": {"Sc–Cu": 2.7, "Sc–Co": 2.73, "Sc–Pd": 2.82}, "neighbours": {"Sc1": "1 Co at 2.73 Å, 4 Cu (3 at 2.79 and 1 at 2.91 Å), 3 Pd at 2.82 Å and 6 Sc (3 at 3.23 and 3 at 3.31 Å)", "Sc2": "4 Cu (1 at 2.70 and 3 at 2.80 Å), 3 Co at 2.78 Å, 1 Pd at 2.86 Å and 6 Sc (3 at 3.17 and 3 at 3.23 Å)", "Co": "8 Sc (2 at 2.73 and 6 at 2.78 Å) and 6 Cu at 3.21 Å", "Pd": "8 Sc (6 at 2.82 and 2 at 2.86 Å) and 6 Cu at 3.26 Å", "Cu": "8 Sc at 2.70 to 2.91 Å, 3 Co at 3.21 Å and 3 Pd at 3.26 Å"}, "lowest_mixture_of_other_formulas": [{"formula": "ScCu", "space_group": "Pm-3m", "share_of_atoms": 0.5, "formation_energy_eV_per_atom": -0.27, "structure_is_from": "the Materials Project"}, {"formula": "Sc2CoPd", "space_group": "P4/mmm", "share_of_atoms": 0.5, "formation_energy_eV_per_atom": -0.637, "structure_is_from": "Alexandria"}], "energy_above_that_mixture_meV_per_atom": 27}, "structure": {"cell": {"a": 4.57, "c": 22.407}, "sites": [["Sc", "6c", 0, 0, 0.122], ["Sc", "6c", 0, 0, 0.3724], ["Co", "3a", 0, 0, 0], ["Pd", "3b", 0, 0, 0.5], ["Cu", "6c", 0, 0, 0.2521]], "relaxed_in": "r²SCAN", "before_relaxation": {"source": "a calculated one from the Alexandria database", "space_group": "R-3m", "cell": {"a": 4.584, "c": 22.436}, "sites": [["Sc", "6c", 0, 0, 0.1206], ["Sc", "6c", 0, 0, 0.3712], ["Co", "3a", 0, 0, 0], ["Pd", "3b", 0, 0, 0.5], ["Cu", "6c", 0, 0, 0.2499]]}}, "notes_on_the_results": {"notes": ["The formation energy is relative to hcp Sc (ferromagnetic in r²SCAN, unlike the real metal; the moments lower that metal by about 40 meV per Sc atom), ferromagnetic fcc Co (lower in r²SCAN than its usual form), fcc Pd (ferromagnetic in r²SCAN, unlike the real metal; the moments lower that metal by about 10 meV per Pd atom) and fcc Cu."]}, "run_times": {"relaxation_and_ground_state": ["The learned potential PET-OMat, first guess at the structure, which DFT may not use (8 atoms): 11 s on 4 vCPUs (Intel Xeon).", "r²SCAN single point, 3 runs (8 atoms): from 8 s (392 k-points, light settings) to 12 s (392 k-points, spin-polarised, light settings) on 4 vCPUs (AMD EPYC), summing to 30 s.", "r²SCAN single point, 5 runs (spin-polarised): from 12 s (8 atoms, 864 k-points) to 26 s (16 atoms, 432 k-points) on 16 vCPUs (AMD EPYC), summing to 93 s.", "r²SCAN relaxation (8 atoms, 256 k-points, spin-polarised, 5 steps): 11 s on 16 vCPUs (AMD EPYC).", "r²SCAN single point with band energies (16 atoms, 432 k-points, bands at 104 k-points, spin-polarised): 43 s on 16 vCPUs (AMD EPYC).", "Together these used 42 vCPU-minutes."]}}